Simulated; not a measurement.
{"formula": "NaHgOsO4", "space_group": "Cmcm", "property": "relaxed structure and formation energy", "method": {"name": "r²SCAN+rVV10", "program": "our DFT code", "known_error": "On layered crystals in our tests, it missed measured formation enthalpies by 0.08 eV per atom and volumes by 1.9% on average. Its competing phases and elements may have used any of our builds. Put on one zero, their energies agreed within 0.13 meV per atom in nine of ten, but about one magnetic run in fifty ended in another state."}, "notes": ["DFT took every step of the relaxation. No distortion of lower symmetry was looked for, except any that an order of spins or orbitals brings, so the crystal may be unstable against one.", "The values with spin–orbit coupling rest on a further run, with no atom moved and the spins started along c. All the others leave it out. In our tests on six compounds, our DFT code and VASP differed by 0.01 eV per atom on average in the coupling's effect on the formation energy.", "The hull is built from a list of measured and predicted phases of these elements, in the same method. Most of those were relaxed by a learned potential and then loosely by DFT, which in a few left the potential's cell as it was.", "In our tests the cohesive energies of 22 transition metals missed by 0.4 eV per atom on average, and a compound carries its elements' errors in proportion.", "A label such as O1 counts that element's sites, in the structure's order.", "The formation energy is relative to bcc Na, solid Hg, hcp Os and O₂ molecules.", "Our list of phases has no other structure of this formula, so none was compared.", "Its gap is called direct or indirect in the zone of the magnetic cell, which is twice as large as the crystal's primitive cell and folds its bands.", "Without a U, the gap in r²SCAN+rVV10 of a compound with moments on an open d shell can be several times too narrow.", "The magnetic orders were compared without spin–orbit coupling, which is strong on Os, and can change which is lowest.", "r²SCAN+rVV10 can choose the wrong magnetic order, or give one to a crystal that really has none."], "caution": "Some of these results are doubtful; see the notes after them.", "values": {"formation_energy_eV_per_atom": -1.033, "energy_above_hull_meV_per_atom": 152, "cohesive_energy_eV_per_atom": 4.16, "band_gap_eV": 0.28, "gap_is_direct": true, "least_direct_gap_eV": 0.28, "density_g_per_cm3": 5.97, "volume_Å3_per_atom": 19.0, "magnetic_order": "antiferromagnetic", "kind_of_order_is_decided_in_this_method": true, "net_moment_μB_per_formula_unit": 0.0, "formation_energy_with_spin_orbit_eV_per_atom": -1.021, "band_gap_with_spin_orbit_eV": 0.29, "dimensions_of_bonding": 3, "is_polar": false, "nearest_neighbours_Å": {"Os–O": 1.72, "Na–O": 2.29, "Hg–O": 3.24}, "neighbours": {"Na": "6 O (2 at 2.29, 2 at 2.38 and 2 at 2.51 Å)", "Hg": "10 O (4 at 3.24 to 3.25 and 6 at 3.73 to 3.79 Å), 1 Na at 3.72 Å and 5 Os (1 at 3.78, 2 at 3.88 and 2 at 3.95 Å) [4 more O at 3.91 Å]", "Os": "4 O (2 at 1.72 and 2 at 1.76 Å) [OsO₄ tetrahedron, angles 97 to 118°]", "O1": "1 Os at 1.76 Å, 2 Na at 2.29 and 2.51 Å and 3 Hg (1 at 3.73 and 2 at 3.79 Å)", "O2": "1 Os at 1.72 Å, 1 Na at 2.38 Å and 2 Hg at 3.24 and 3.25 Å"}, "shortest_distances_of_other_pairs_Å": {"Na–Os": 3.31, "Na–Na": 3.78, "Hg–Hg": 3.99}, "lowest_mixture_of_other_formulas": [{"formula": "NaOsO3", "space_group": "P2_1/m", "share_of_atoms": 0.714, "formation_energy_eV_per_atom": -1.479, "structure_is_from": "our own calculations"}, {"formula": "HgO", "space_group": "Pnma", "share_of_atoms": 0.286, "formation_energy_eV_per_atom": -0.448, "structure_is_from": "the Materials Project"}], "energy_above_that_mixture_meV_per_atom": 152, "lower_form_from_a_second_start": {"space_group": "P2_1/m", "cell": {"a": 6.103, "b": 7.116, "c": 6.5, "beta": 113}, "sites": [["Na", "2e", 0.0618, 0.25, 0.4178], ["Hg", "2e", 0.4354, 0.25, 0.1115], ["Os", "2e", 0.7601, 0.25, 0.7389], ["O", "2e", 0.4547, 0.25, 0.6721], ["O", "2e", 0.8755, 0.25, 0.03], ["O", "4f", 0.14, 0.5584, 0.3678]]}}, "structure": {"cell": {"a": 7.046, "b": 10.81, "c": 6.985}, "sites": [["Na", "4c", 0, 0.0671, 0.25], ["Hg", "4c", 0, 0.4108, 0.25], ["Os", "4c", 0, 0.7607, 0.25], ["O", "8f", 0, 0.1311, 0.5619], ["O", "8g", 0.2095, 0.6786, 0.25]], "relaxed_in": "r²SCAN+rVV10", "before_relaxation": {"source": "a calculated one from the Alexandria database", "space_group": "P2_1/m", "cell": {"a": 6.543, "b": 6.768, "c": 7.778, "beta": 110.24}, "sites": [["Na", "2e", 0.1366, 0.25, 0.4971], ["Hg", "2e", 0.9543, 0.25, 0.893], ["Os", "2e", 0.602, 0.25, 0.2608], ["O", "2e", 0.3855, 0.25, 0.3461], ["O", "2e", 0.5102, 0.25, 0.0221], ["O", "4f", 0.2201, 0.5463, 0.6513]]}}, "notes_on_the_results": {"notes": ["The crystal's relaxation began in space group P2_1/m with 14 atoms in the primitive cell, and ended within 0.03 Å of the higher symmetry of space group Cmcm.", "Through its 6 O, Na shares faces with 3 Hg, edges with 2 Na and 1 Os, and corners with 6 Hg and 4 Os. Through its 10 O, Hg shares faces with 3 Na and 2 Os, edges with 6 Hg and 1 Os, and corners with 6 Na, 4 Hg and 2 Os. Through its 4 O, Os shares faces with 2 Hg, edges with 1 Na and 1 Hg, and corners with 4 Na and 2 Hg.", "The crystal's strongest bonds, judged by their lengths, formed layers before its relaxation, and now form a three-dimensional network. A bond that joins them, Na–O, has shortened from 3.97 to 2.38 Å.", "Started from a learned potential's guess instead, DFT relaxes the crystal into another form, with space group P2_1/m and 18.56 Å³ per atom, which is 6 meV per atom lower, and which the energy above the hull doesn't count. That form is antiferromagnetic, with moments of up to 0.30 μB within atomic spheres.", "Neighbours in that form: Na has 6 O at 2.30 to 2.58 Å. Hg has 3 O (1 at 2.90, 1 at 2.93 and 1 at 3.25 Å) [HgO₃, flat, with angles of 55, 107 and 162°; 5 more O at 3.60 to 3.63 Å]. Os has 4 O at 1.74 Å [OsO₄ tetrahedron, angles 102 to 114°]. O1 has 1 Os at 1.74 Å, 1 Na at 2.32 Å and 1 Hg at 2.90 Å. O2 has 1 Os at 1.74 Å, 1 Na at 2.33 Å and 2 Hg at 2.93 and 3.25 Å. O3 has 1 Os at 1.74 Å and 2 Na at 2.30 and 2.58 Å. The shortest Na–Os distance is 3.28 Å, Na–Hg 3.55 Å, Hg–Os 3.68 Å and Na–Na 3.87 Å.", "The other values and the later notes are of the crystal, and not of that form.", "Spin–orbit coupling changes the gap by at most a third, and on average narrows the direct gaps by under a third of the least one, so the bands are taken not to be inverted by it. Its band edges weren't searched for again with spin–orbit coupling, so its gap with that may be too wide."]}, "run_times": {"relaxation_and_ground_state": ["The learned potential PET-MAD, first guess at the structure, which DFT may not use (14 atoms): 18 s on 4 vCPUs (Intel Xeon).", "Our DFT code, r²SCAN+rVV10 single point, 2 runs (14 atoms, spin-polarised): 23 s (30 k-points) and 25 s (40 k-points) on 4 vCPUs (Intel Xeon).", "Our DFT code, r²SCAN+rVV10 single point, 43 runs: from 4 s (14 atoms, 126 k-points, spin-polarised, light settings) to 49 s (28 atoms, 48 k-points, spin-polarised, light settings) on 16 vCPUs, summing to 11 min.", "Our DFT code, r²SCAN+rVV10 relaxation, 20 runs: from 9 s (14 atoms, 36 k-points, spin-polarised, 2 steps) to 83 s (14 atoms, 96 k-points, spin-polarised, 16 steps) on 16 vCPUs, summing to 13 min.", "Our DFT code, r²SCAN+rVV10 single point with band energies, 3 runs (28 atoms, spin-polarised): from 22 s (24 k-points, bands at 13 k-points) to 1.8 min (168 k-points, bands at 92 k-points) on 16 vCPUs (Intel Xeon), summing to 2.9 min.", "Our DFT code, r²SCAN+rVV10+SOC single point with band energies (28 atoms, 24 k-points, bands at 13 k-points): 91 s on 16 vCPUs (Intel Xeon).", "Together these used 7.7 vCPU-hours."]}}